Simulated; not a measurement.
{"material": "amorphous Sr₀.₉Si₀.₁O₀.₉₄N₀.₁ on monolayer WS₂", "family": "amorphous insulators on monolayer channels", "design": {"channel": "WS2", "host": "Sr", "guest": "Si", "share": 0.1, "nitrogen": 0.1}, "what": "one periodic stack of amorphous Sr₀.₉Si₀.₁O₀.₉₄N₀.₁ and monolayer WS₂, with two interfaces", "formula": "Sr49W12H8N6O56S24Si6", "method": "A stack is periodic, with one perfect trigonal prismatic sheet of 12 formula units between the two faces of a film of the insulator. The film was melted and quenched alone by the learned potential PET-MAD, with every mass set to 25 u, and four hydrogens on each face, which extra anions balance (two H₂O in an oxide). Restraints kept it within 21 Å, the anions apart, and each hydrogen on an anion near its face. That potential, with D3's dispersion, laid the sheet on the film and set the stack's height. Then r²SCAN+rVV10 relaxed its atoms for up to about eight steps at Γ, and r²SCAN at one other k-point lined up the sheet and the film's middle by the potentials at their atoms. The insulator's edges are medians over 5 cells of the glass alone, which PET-MAD quenched and r²SCAN relaxed. They are from PBE0 with 1/ε∞ of exact exchange, in one snapshot of PET-MAD's zero-point and 300 K vibrations. The sheet is cut from the 2H crystal, as r²SCAN+rVV10 relaxes that. Its edges are the free sheet's in HSE06, each moved as spin–orbit coupling moves r²SCAN's. The code is our DFT code, but for the crystal, the spin–orbit shifts and the glass's ε∞, which are VASP's.", "check_against_measurements": {"summary": "This method failed its check, against 20 barriers for holes by photoemission on MoS₂ and WS₂ of one or more layers. A change of insulator was 1.31 eV off (root mean square), where 0.5 was allowed and predicting no change gives 1.28. The values were 1.0 eV off, and the worst, one each of TiO₂ and ZnO, 2.5 eV. Three changes of channel on silica were 0.95 eV off, against 0.57. Six conduction edges by internal photoemission were from 0.4 eV too low to 1.4 eV too high. These figures are from before hydrogen was tethered to the anions in the melt. The channel's gap, which the barrier for electrons subtracts, is unchecked, as are the density, the permittivity and the bonds.", "properties": {}}, "caveats": ["The barriers rest on the dipoles of the film's faces, which the potential and the assumed amount of hydrogen set, and the standard errors leave that out. The potential feels no long-range field, and nothing keeps a film unpolarised. So a stack's barriers are for the film's middle, between faces whose own can differ by 2 eV. An insulator that is grown on a sheet may meet it quite differently, and its screening of the sheet's gap isn't included.", "A stack has a gap if r²SCAN gives it over 0.3 eV at its one k-point. The others are averaged in, and the mean is unsound if they are the majority.", "By our own rule, a cell is partly crystallised if its cations' strongest Bragg peak is over half a perfect crystal's. Glassy ones have 0.15 to 0.4 of it, and some lie between.", "The hybrid's gaps of these glasses can miss those of real films by about 2 eV either way. Silica's is 9.9 eV against a measured 8.9 (Afanas'ev and Stesmans, 2000).", "The quick quench leaves defects in some films, such as molecules of water, or silicon with under four anions."], "this_stack": {"electron_barrier_ev": null, "hole_barrier_ev": null, "r2scan_gap_at_one_k_point_ev": 0.117}, "mean_of_all_stacks": {"electron_barrier_ev": null, "hole_barrier_ev": null, "percent_with_a_gap": 12.5}, "partly_crystallised": false, "strongest_bragg_peak_of_the_cations": 0.222, "closest_pair_across_without_hydrogen": {"atoms": "S–Sr", "angstrom": 2.92}, "hydrogens_on_no_anion": 0, "oxygens_with_two_or_more_hydrogens": 0, "silicons_with_under_four_anions": 0, "quench_ps": 14.7, "structure_from_learned_potential": {"lattice_angstrom": [[10.97, 0.0, 0.0], [-5.485, 9.5, 0.0], [0.0, 0.0, 27.579]], "sites_fractional": [["W", 0.1597, 0.6796, 0.0452], ["S", 0.8254, 0.3469, 0.9895], ["S", 0.827, 0.346, 0.1035], ["W", 0.3263, 0.0157, 0.046], ["S", 0.99, 0.6796, 0.9898], ["S", 0.996, 0.6831, 0.1018], ["W", 0.1619, 0.1814, 0.0464], ["S", 0.8266, 0.8469, 0.9899], ["S", 0.827, 0.8482, 0.1037], ["W", 0.3266, 0.5145, 0.0454], ["S", 0.9936, 0.1794, 0.9905], ["S", 0.9948, 0.1826, 0.1019], ["W", 0.495, 0.8483, 0.0451], ["S", 0.1594, 0.5134, 0.9881], ["S", 0.161, 0.5156, 0.1026], ["W", 0.4923, 0.3465, 0.0472], ["S", 0.1596, 0.0145, 0.9891], ["S", 0.1603, 0.0153, 0.1036], ["W", 0.6609, 0.6815, 0.0467], ["S", 0.3274, 0.3474, 0.9894], ["S", 0.3257, 0.3494, 0.1031], ["W", 0.8256, 0.0129, 0.0465], ["S", 0.4949, 0.6809, 0.9885], ["S", 0.4937, 0.681, 0.1018], ["W", 0.6598, 0.1801, 0.0464], ["S", 0.3275, 0.8488, 0.9887], ["S", 0.3258, 0.8478, 0.1007], ["W", 0.8259, 0.5123, 0.0469], ["S", 0.4938, 0.1817, 0.9898], ["S", 0.4925, 0.1799, 0.1039], ["W", 0.9935, 0.8493, 0.0467], ["S", 0.6588, 0.5123, 0.9912], ["S", 0.6604, 0.5148, 0.1042], ["W", 0.9937, 0.3492, 0.046], ["S", 0.662, 0.0154, 0.9887], ["S", 0.6595, 0.0129, 0.1027], ["O", 0.1916, 0.0499, 0.4809], ["Sr", 0.7687, 0.5028, 0.6742], ["O", 0.7637, 0.8586, 0.3643], ["Sr", 0.8493, 0.9397, 0.2795], ["O", 0.37, 0.0553, 0.3111], ["Sr", 0.7707, 0.6122, 0.8894], ["O", 0.8468, 0.3714, 0.717], ["O", 0.0978, 0.2327, 0.3899], ["O", 0.7836, 0.6008, 0.4607], ["O", 0.7992, 0.3028, 0.5105], ["Sr", 0.0897, 0.8148, 0.2966], ["Sr", 0.0829, 0.903, 0.6147], ["O", 0.8136, 0.0047, 0.4711], ["Sr", 0.9816, 0.9957, 0.8916], ["O", 0.6586, 0.3503, 0.2326], ["Sr", 0.3344, 0.0796, 0.2247], ["Sr", 0.454, 0.6231, 0.834], ["Sr", 0.0885, 0.8894, 0.7921], ["Sr", 0.717, 0.1536, 0.6527], ["O", 0.5273, 0.8032, 0.5527], ["O", 0.393, 0.3277, 0.2198], ["O", 0.5176, 0.3424, 0.6839], ["Sr", 0.6948, 0.3508, 0.801], ["Sr", 0.4789, 0.5417, 0.6824], ["O", 0.4844, 0.1167, 0.7894], ["O", 0.8048, 0.3027, 0.3926], ["Si", 0.2888, 0.0627, 0.5285], ["Sr", 0.145, 0.2444, 0.6457], ["Sr", 0.9642, 0.3631, 0.5754], ["Sr", 0.2809, 0.2495, 0.3264], ["Sr", 0.9865, 0.3445, 0.4556], ["Sr", 0.9674, 0.2985, 0.33], ["Sr", 0.337, 0.694, 0.4274], ["O", 0.7042, 0.8189, 0.8765], ["Sr", 0.7238, 0.1622, 0.2125], ["O", 0.3494, 0.6927, 0.3412], ["Si", 0.9954, 0.4118, 0.852], ["O", 0.4755, 0.9728, 0.2165], ["O", 0.7648, 0.1047, 0.739], ["O", 0.5686, 0.4539, 0.8422], ["O", 0.4982, 0.8832, 0.8158], ["O", 0.6858, 0.7766, 0.6897], ["O", 0.1448, 0.6696, 0.2294], ["O", 0.9926, 0.7987, 0.8669], ["O", 0.2457, 0.1323, 0.5747], ["Sr", 0.2922, 0.3172, 0.4496], ["Sr", 0.6145, 0.6059, 0.3868], ["Si", 0.0926, 0.5236, 0.2606], ["Sr", 0.3321, 0.0195, 0.401], ["O", 0.4851, 0.6982, 0.2619], ["Sr", 0.4916, 0.9173, 0.2984], ["O", 0.7363, 0.1079, 0.3019], ["O", 0.1671, 0.5123, 0.8493], ["O", 0.0988, 0.5954, 0.4527], ["O", 0.2729, 0.5293, 0.6363], ["Sr", 0.372, 0.737, 0.1933], ["O", 0.4921, 0.9511, 0.4325], ["O", 0.4319, 0.5021, 0.3269], ["O", 0.9191, 0.4991, 0.8678], ["Sr", 0.5259, 0.8533, 0.7271], ["N", 0.9242, 0.3135, 0.8024], ["O", 0.7498, 0.3606, 0.6107], ["Sr", 0.6302, 0.2784, 0.3264], ["Sr", 0.7431, 0.0582, 0.8363], ["Sr", 0.6159, 0.0387, 0.5108], ["N", 0.075, 0.6623, 0.6485], ["N", 0.005, 0.6256, 0.6122], ["O", 0.5888, 0.5405, 0.5841], ["Sr", 0.6228, 0.5607, 0.2645], ["Sr", 0.3766, 0.0929, 0.7077], ["Sr", 0.7103, 0.0327, 0.3938], ["O", 0.9818, 0.0355, 0.8027], ["Sr", 0.3439, 0.7926, 0.6018], ["N", 0.2118, 0.4722, 0.2731], ["Sr", 0.1487, 0.2811, 0.8016], ["Si", 0.8949, 0.2697, 0.7443], ["Sr", 0.6848, 0.7504, 0.4922], ["O", 0.2142, 0.2135, 0.8773], ["Sr", 0.9988, 0.0831, 0.5321], ["O", 0.4559, 0.1609, 0.517], ["O", 0.9597, 0.2726, 0.8893], ["O", 0.2934, 0.8621, 0.7587], ["N", 0.9023, 0.1072, 0.6147], ["O", 0.4512, 0.5699, 0.4616], ["O", 0.4446, 0.2711, 0.3985], ["Si", 0.3958, 0.9491, 0.8054], ["O", 0.655, 0.205, 0.874], ["O", 0.7187, 0.5166, 0.3364], ["O", 0.9672, 0.386, 0.2307], ["O", 0.1101, 0.0807, 0.2705], ["O", 0.8983, 0.8147, 0.5525], ["Sr", 0.648, 0.3337, 0.452], ["Sr", 0.1204, 0.2589, 0.2127], ["O", 0.0193, 0.544, 0.3094], ["O", 0.8719, 0.0611, 0.2025], ["Sr", 0.3739, 0.5331, 0.5495], ["O", 0.2452, 0.9031, 0.5468], ["Sr", 0.9031, 0.9913, 0.7164], ["Sr", 0.1473, 0.7177, 0.8928], ["O", 0.0832, 0.8418, 0.3881], ["O", 0.3796, 0.5926, 0.7516], ["Sr", 0.1696, 0.5611, 0.717], ["O", 0.0407, 0.2888, 0.7196], ["O", 0.4739, 0.9711, 0.6585], ["N", 0.8694, 0.7382, 0.2415], ["O", 0.2951, 0.9408, 0.85], ["Sr", 0.5075, 0.2934, 0.597], ["Sr", 0.0551, 0.7727, 0.4794], ["O", 0.1337, 0.0336, 0.691], ["Sr", 0.9758, 0.9804, 0.4076], ["Sr", 0.8876, 0.5503, 0.198], ["Sr", 0.4312, 0.2018, 0.8786], ["Sr", 0.7184, 0.8298, 0.6053], ["O", 0.1398, 0.3391, 0.5222], ["Sr", 0.7996, 0.5514, 0.5486], ["Sr", 0.926, 0.5783, 0.3839], ["Si", 0.3648, 0.5898, 0.3017], ["H", 0.9129, 0.809, 0.2133], ["H", 0.8607, 0.998, 0.1764], ["H", 0.5719, 0.3357, 0.2178], ["H", 0.4127, 0.3721, 0.1883], ["H", 0.6616, 0.8185, 0.9073], ["H", 0.9881, 0.294, 0.9229], ["H", 0.7227, 0.2547, 0.8993], ["H", 0.2263, 0.2755, 0.904]]}, "structure_after_r2scan": {"lattice_angstrom": [[10.97, 0.0, 0.0], [-5.485, 9.5, 0.0], [0.0, 0.0, 27.579]], "sites_fractional": [["W", 0.1625, 0.6569, 0.0463], ["S", 0.8308, 0.3422, 0.9923], ["S", 0.8331, 0.3409, 0.1044], ["W", 0.3314, 0.0224, 0.0477], ["S", 0.9979, 0.6824, 0.9924], ["S", 0.0058, 0.6874, 0.1011], ["W", 0.1666, 0.1757, 0.0472], ["S", 0.8308, 0.843, 0.9882], ["S", 0.8308, 0.8444, 0.1069], ["W", 0.3138, 0.505, 0.0465], ["S", 0.9957, 0.1776, 0.9916], ["S", 0.9973, 0.1813, 0.1019], ["W", 0.4975, 0.846, 0.0464], ["S", 0.1686, 0.512, 0.9818], ["S", 0.1677, 0.5127, 0.1114], ["W", 0.4982, 0.3407, 0.049], ["S", 0.1676, 0.0172, 0.9884], ["S", 0.1664, 0.0179, 0.1065], ["W", 0.6724, 0.6807, 0.0478], ["S", 0.3336, 0.3444, 0.9904], ["S", 0.3302, 0.3456, 0.105], ["W", 0.8277, 0.002, 0.0474], ["S", 0.4969, 0.675, 0.9911], ["S", 0.4959, 0.6742, 0.1018], ["W", 0.6556, 0.1729, 0.048], ["S", 0.3258, 0.8447, 0.9914], ["S", 0.3236, 0.8419, 0.1013], ["W", 0.8303, 0.5096, 0.0485], ["S", 0.4978, 0.1808, 0.9894], ["S", 0.4969, 0.1787, 0.1079], ["W", 0.0005, 0.8614, 0.0475], ["S", 0.6633, 0.5075, 0.9927], ["S", 0.6653, 0.5117, 0.1055], ["W", 0.0198, 0.3659, 0.0467], ["S", 0.6646, 0.0114, 0.9906], ["S", 0.6621, 0.0074, 0.1036], ["O", 0.1928, 0.0583, 0.4807], ["Sr", 0.7751, 0.5132, 0.6741], ["O", 0.7668, 0.8644, 0.362], ["Sr", 0.8168, 0.9322, 0.2757], ["O", 0.3003, 0.0027, 0.3082], ["Sr", 0.7672, 0.6157, 0.8899], ["O", 0.8373, 0.3673, 0.7161], ["O", 0.1017, 0.246, 0.3963], ["O", 0.78, 0.5908, 0.4619], ["O", 0.7938, 0.283, 0.5089], ["Sr", 0.0407, 0.7764, 0.3059], ["Sr", 0.0809, 0.9183, 0.6143], ["O", 0.8068, 0.9972, 0.4689], ["Sr", 0.9798, 0.0008, 0.8914], ["O", 0.6665, 0.3618, 0.2307], ["Sr", 0.2661, 0.9883, 0.2188], ["Sr", 0.4517, 0.6268, 0.8332], ["Sr", 0.0835, 0.8879, 0.7922], ["Sr", 0.7175, 0.1581, 0.6514], ["O", 0.5196, 0.7997, 0.5516], ["O", 0.333, 0.2409, 0.223], ["O", 0.5191, 0.3471, 0.6848], ["Sr", 0.692, 0.3555, 0.8005], ["Sr", 0.4779, 0.5454, 0.6819], ["O", 0.4802, 0.1196, 0.7899], ["O", 0.805, 0.3045, 0.3922], ["Si", 0.2903, 0.0748, 0.5285], ["Sr", 0.1425, 0.2526, 0.6443], ["Sr", 0.9597, 0.3622, 0.5726], ["Sr", 0.2902, 0.235, 0.3136], ["Sr", 0.991, 0.342, 0.4548], ["Sr", 0.976, 0.2818, 0.3272], ["Sr", 0.3357, 0.6889, 0.4263], ["O", 0.7013, 0.823, 0.8766], ["Sr", 0.6967, 0.1518, 0.2129], ["O", 0.4055, 0.6824, 0.3448], ["Si", 0.9911, 0.413, 0.8512], ["O", 0.4615, 0.9584, 0.2174], ["O", 0.7603, 0.1037, 0.7383], ["O", 0.5653, 0.4572, 0.8425], ["O", 0.4955, 0.8853, 0.8146], ["O", 0.6833, 0.7825, 0.6886], ["O", 0.1529, 0.6851, 0.2371], ["O", 0.9901, 0.8022, 0.8682], ["O", 0.2463, 0.1437, 0.5745], ["Sr", 0.3036, 0.3198, 0.4463], ["Sr", 0.6225, 0.6139, 0.3792], ["Si", 0.1187, 0.5412, 0.268], ["Sr", 0.3209, 0.0175, 0.3996], ["O", 0.5284, 0.7171, 0.2602], ["Sr", 0.4638, 0.9075, 0.3006], ["O", 0.7061, 0.1051, 0.3024], ["O", 0.1627, 0.5137, 0.8477], ["O", 0.1027, 0.5962, 0.4596], ["O", 0.2735, 0.5337, 0.6363], ["Sr", 0.3777, 0.7213, 0.1954], ["O", 0.4818, 0.9488, 0.4294], ["O", 0.4637, 0.4886, 0.312], ["O", 0.9146, 0.5003, 0.8675], ["Sr", 0.5233, 0.8584, 0.7258], ["N", 0.9184, 0.3139, 0.8019], ["O", 0.7503, 0.3662, 0.6095], ["Sr", 0.6541, 0.3058, 0.326], ["Sr", 0.7384, 0.0599, 0.8359], ["Sr", 0.6053, 0.0299, 0.5093], ["N", 0.0677, 0.674, 0.6535], ["N", 0.0057, 0.6406, 0.6151], ["O", 0.5864, 0.5436, 0.5847], ["Sr", 0.659, 0.5774, 0.2548], ["Sr", 0.3767, 0.0973, 0.7077], ["Sr", 0.7033, 0.0323, 0.3921], ["O", 0.9778, 0.0379, 0.8029], ["Sr", 0.3306, 0.7878, 0.6022], ["N", 0.2523, 0.5056, 0.265], ["Sr", 0.1452, 0.284, 0.8006], ["Si", 0.889, 0.2697, 0.7439], ["Sr", 0.6856, 0.7469, 0.49], ["O", 0.2117, 0.2168, 0.876], ["Sr", 0.9946, 0.0858, 0.5296], ["O", 0.4566, 0.1759, 0.516], ["O", 0.9561, 0.2745, 0.8889], ["O", 0.291, 0.8663, 0.758], ["N", 0.9008, 0.1074, 0.6129], ["O", 0.4563, 0.5711, 0.4592], ["O", 0.4602, 0.2726, 0.391], ["Si", 0.3923, 0.9508, 0.805], ["O", 0.6525, 0.2087, 0.8739], ["O", 0.7732, 0.5609, 0.3287], ["O", 0.9823, 0.4023, 0.2419], ["O", 0.0542, 0.1224, 0.2863], ["O", 0.8982, 0.8175, 0.5521], ["Sr", 0.6471, 0.328, 0.4537], ["Sr", 0.1047, 0.2606, 0.2133], ["O", 0.0689, 0.5556, 0.3227], ["O", 0.8574, 0.0677, 0.2007], ["Sr", 0.3721, 0.5345, 0.5484], ["O", 0.251, 0.9176, 0.5478], ["Sr", 0.9019, 0.995, 0.7161], ["Sr", 0.1431, 0.7198, 0.8934], ["O", 0.0734, 0.8347, 0.3973], ["O", 0.3769, 0.5966, 0.7508], ["Sr", 0.1659, 0.5678, 0.717], ["O", 0.035, 0.2899, 0.7188], ["O", 0.4723, 0.976, 0.657], ["N", 0.9042, 0.7647, 0.2325], ["O", 0.2924, 0.9408, 0.8502], ["Sr", 0.5072, 0.2975, 0.5989], ["Sr", 0.0589, 0.7791, 0.4842], ["O", 0.1368, 0.0462, 0.6905], ["Sr", 0.979, 0.99, 0.4037], ["Sr", 0.9153, 0.5541, 0.196], ["Sr", 0.4274, 0.2022, 0.8781], ["Sr", 0.7144, 0.8334, 0.604], ["O", 0.1398, 0.3404, 0.5223], ["Sr", 0.7982, 0.5572, 0.5505], ["Sr", 0.9369, 0.573, 0.393], ["Si", 0.4055, 0.5948, 0.2968], ["H", 0.9106, 0.8219, 0.2017], ["H", 0.8458, 0.0113, 0.1724], ["H", 0.5706, 0.3163, 0.2183], ["H", 0.3761, 0.2966, 0.1942], ["H", 0.6582, 0.8218, 0.9074], ["H", 0.9857, 0.2967, 0.9223], ["H", 0.7209, 0.2597, 0.8989], ["H", 0.2244, 0.279, 0.9028]]}, "definitions": "The barrier for holes is the channel's valence edge less the insulator's, and that for electrons is the insulator's conduction edge less the channel's. By our own rule, the glass's valence edge passes over one filled level for every 20 anions, which in oxides usually puts it 0.2 to 0.7 eV under the highest, and with nitrogen can put it further. Its conduction edge passes over up to as many empty levels that are spread over fewer than ten atoms.", "notes_on_the_results": {"why_null": "Most of this design's stacks have no gap, so charge can cross their interfaces and pin the line-up. The mean barriers are left null, as are those of each stack with no gap."}, "run_times": ["r²SCAN and HSE06 on the channel in our DFT code, 2 runs (3 to 12 atoms): 22 to 28 s each on 16 vCPUs (AMD EPYC, Intel Xeon).", "melt, quench and vibrations of the glass with PET-MAD, 6 runs (102 atoms): 2,215 to 2,663 s each on 4 vCPUs (AMD EPYC).", "r²SCAN relaxation of the glass in our DFT code, 5 runs (102 atoms): 178 to 888 s each on 16 vCPUs (AMD EPYC, Intel Xeon).", "levels of the glass in our DFT code, once with HSE06 and twice with dielectric-dependent PBE0, 5 runs (102 atoms): 378 to 586 s each on 16 vCPUs (AMD EPYC, Intel Xeon).", "r²SCAN relaxation of the glass in our DFT code, with no result: 641 s on 16 vCPUs (AMD EPYC).", "melt and quench of the film with PET-MAD, 16 runs (125 atoms): 1,751 to 2,594 s each on 4 vCPUs (AMD EPYC).", "relaxation of the sheet on the film with PET-MAD and D3, 16 runs (161 atoms): 197 to 983 s each on 4 vCPUs (AMD EPYC, Intel Xeon).", "r²SCAN+rVV10 relaxation of the stack in our DFT code, 16 runs (161 atoms): 87 to 239 s each on 16 vCPUs (AMD EPYC, Intel Xeon)."]}